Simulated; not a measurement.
{"formula": "EuY2Se4", "space_group": "Pnma", "property": "altermagnetism and spin splitting", "method": {"name": "r²SCAN+rVV10", "program": "dft", "known_error": "Its classing of a given order agreed with a second analysis for all 137 antiferromagnets in our tests, so it is as sure as the calculated order and structure."}, "notes": ["These values belong to the calculated collinear order, which may well not be the real one, and another order would have others.", "The remaining notes are on the crystal's structure and ground state.", "r²SCAN can make the volume of a compound of divalent Eu 5% too small.", "r²SCAN puts europium's filled 4f states too high, so the real gap may be much wider than r²SCAN's.", "r²SCAN+rVV10 can choose the wrong magnetic order, or give one to a crystal that really has none."], "caution": "Some of these results are doubtful; see the notes after them.", "values": {"is_altermagnet": false, "largest_spin_moment_within_a_sphere_μB": 6.87, "best_other_order_less_best_altermagnet_meV_per_magnetic_atom": -0.3}, "structure": {"cell": {"a": 12.409, "b": 4.105, "c": 14.817}, "sites": [["Eu", "4c", 0.2419, 0.25, 0.1645], ["Y", "4c", 0.0656, 0.25, 0.3893], ["Y", "4c", 0.0832, 0.25, 0.9021], ["Se", "4c", 0.091, 0.25, 0.5793], ["Se", "4c", 0.2933, 0.25, 0.8223], ["Se", "4c", 0.3668, 0.25, 0.5312], ["Se", "4c", 0.475, 0.25, 0.2845]], "relaxed_in": "r²SCAN+rVV10", "starting_structure": "a calculated one from the Materials Project"}, "ground_state": {"method": "r²SCAN+rVV10", "program": "dft", "energy_above_hull_meV_per_atom": 0, "magnetic_order": "antiferromagnetic", "kind_of_order_is_decided_in_this_method": false}, "notes_on_the_results": {"notes": ["In the calculated order, spins are parallel out to 4.10 Å, and opposed in all of the Eu–Eu pairs at 6.70 Å and in none at 7.69 Å. The real crystal's pattern can be another.", "It isn't an altermagnet, since an inversion takes one spin's atoms to the other's, which makes the two spins' bands the same at every k-point. Of the orders that were searched, the best altermagnet lies within 1 meV per Eu of it, which is too close to rank. That compares the best order of each sort on the structure and k-points of the search's rougher runs, and so leaves out what each gains by relaxing.", "The remaining notes are on the crystal's structure and ground state.", "Learned potentials relaxed some other structures of this formula and put them higher, and DFT didn't calculate them, so one may still be lower.", "The magnetic order is undecided, since the lowest states are too close to rank with confidence."]}}